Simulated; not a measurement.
{"formula": "Na3CoO3", "space_group": "P-1", "property": "dielectric response", "method": {"name": "r²SCAN+U (U = 2.3 eV on Co) finite displacements for the vibrations and the Born charges, by forces and Berry phases, and HSE06 perturbation theory for the electronic permittivity, at 0 K, in its magnetic order", "program": "dft", "known_error": "In our tests of this method on magnetic insulators in which HSE06 gave a value, most of them with a U, the electronic permittivity was typically 5% from the measured one (12 crystals, whose mean errors reached 10%), and the static one typically 7% (15, many measured at room temperature, whose mean errors reached 21%)."}, "notes": ["Perturbation theory here doesn't take r²SCAN with spin, so the electronic permittivity is HSE06's, on the same structure.", "The indices and the reflectance, at normal incidence, hold well below the gap and above the vibrations, and the polarisability is by Clausius and Mossotti's relation. A single permittivity is a mean over directions, and the single index and the reflectance follow from the mean electronic permittivity. The principal indices are listed lowest first, and the birefringence is their spread.", "Tensors have x along a and y in the plane of a and b, and a Born tensor is that of the atom at its site's listed position, with a row for each direction of the field. An element's sites are numbered in the structure's order.", "The listed frequencies are harmonic, at Γ and transverse, with each degenerate set given once. Stability away from Γ wasn't calculated.", "The remaining notes are on the crystal's structure and ground state.", "In our tests on oxides, the gap in r²SCAN with a U missed measured ones by 0.5 eV on average, and was about as often too wide as too narrow.", "r²SCAN+U can choose the wrong magnetic order, or give one to a crystal that really has none."], "caution": "The crystal's structure or ground state is in some doubt; see the notes after the results.", "structure": {"cell": {"a": 5.69, "b": 5.878, "c": 6.325, "alpha": 64.38, "beta": 89.37, "gamma": 85.55}, "sites": [["Na", "2i", 0.0632, 0.245, 0.2561], ["Na", "2i", 0.357, 0.7293, 0.0201], ["Na", "2i", 0.4385, 0.7315, 0.5549], ["Co", "2i", 0.1404, 0.3086, 0.6905], ["O", "2i", 0.1945, 0.5758, 0.374], ["O", "2i", 0.2421, 0.0292, 0.6554], ["O", "2i", 0.2534, 0.4069, 0.8999]], "relaxed_in": "r²SCAN+U (U = 2.3 eV on Co)", "starting_structure": "a measured one from the Crystallography Open Database"}, "values": {"static_permittivity": 7.15, "electronic_permittivity": 3.0, "ionic_permittivity": 4.15, "refractive_index": 1.73, "principal_refractive_indices": [1.612, 1.766, 1.811], "birefringence": 0.199, "reflectance_below_the_gap": 0.072, "electronic_polarisability_Å3_per_formula_unit": 9.08, "static_permittivity_tensor": [[6.47, -0.03, 1.07], [-0.03, 8.8, 0.73], [1.07, 0.73, 6.2]], "electronic_permittivity_tensor": [[2.77, -0.08, 0.24], [-0.08, 3.2, 0.13], [0.24, 0.13, 3.02]], "born_charges_e": [{"site": "Na1", "mean": 1.0, "tensor": [[0.75, 0, 0.01], [0.06, 1.15, 0.14], [-0.1, 0.08, 1.09]]}, {"site": "Na2", "mean": 1.09, "tensor": [[1.14, 0.03, 0.03], [0.07, 1.03, -0.12], [0.13, 0.05, 1.11]]}, {"site": "Na3", "mean": 1.07, "tensor": [[1.28, -0.02, -0.09], [-0.12, 1.09, 0.08], [-0.03, 0.03, 0.82]]}, {"site": "Co", "mean": 1.98, "tensor": [[1.49, -0.15, 0.55], [-0.15, 2.58, 0.43], [0.57, 0.49, 1.86]]}, {"site": "O1", "mean": -1.54, "tensor": [[-1.87, 0.19, -0.12], [0.1, -1.13, 0.25], [-0.01, 0.22, -1.62]]}, {"site": "O2", "mean": -1.77, "tensor": [[-1.29, 0.4, 0.07], [0.39, -2.88, -0.22], [-0.04, 0.03, -1.14]]}, {"site": "O3", "mean": -1.82, "tensor": [[-1.49, -0.45, -0.46], [-0.35, -1.86, -0.56], [-0.51, -0.92, -2.12]]}], "infrared_active_frequencies_cm-1": [118, 146, 156, 184, 189, 205, 228, 237, 257, 282, 285, 312, 321, 366, 471, 479, 617, 645], "permittivity_that_each_adds": [0.52, 0.73, 0.02, 0.12, 0.05, 0.07, 0.26, 0.33, 0.24, 0.04, 0.16, 0.32, 0.27, 0.08, 0.18, 0.29, 0.36, 0.11], "other_optical_frequencies_cm-1": [114, 132, 146, 156, 168, 182, 199, 209, 221, 235, 251, 269, 275, 299, 314, 344, 352, 454, 526, 643, 672], "highest_polar_longitudinal_frequency_cm-1": 736}, "ground_state": {"method": "r²SCAN+U", "program": "dft", "energy_above_hull_meV_per_atom": 0, "magnetic_order": "antiferromagnetic"}, "notes_on_the_results": {"notes": ["Of the 4.15 that the ions add to the mean permittivity, 0.73 comes from the vibration at 146 cm⁻¹ (kinetic energy 73% Na, 16% Co and 12% O), 0.52 from that at 118 cm⁻¹ (87% Na) and 0.36 from that at 617 cm⁻¹ (75% O and 25% Co). The polar vibrations' mean frequency, weighted by what each adds and taken over inverse squares, is 198 cm⁻¹.", "The lowest optical vibration's kinetic energy is 75% Na and 16% O, and the highest one's 94% O.", "The structure's symmetry forbids piezoelectricity.", "For comparison, the crystal was relaxed again and calculated wholly in PBEsol, with a U of 3.32 eV on Co. Its volume there is 0.5% larger. Its gap on the k-mesh is then 1.71 eV. That gives a mean electronic permittivity of 3.61 and a static one of 8.26, with the lowest vibration at 107 cm⁻¹. That relaxation, and any run in PBEsol with phonons or Berry phases, count in this record's times, but not in its values.", "The remaining notes are on the crystal's structure and ground state.", "Learned potentials relaxed some other structures of this formula and put them higher, and DFT didn't calculate them, so one may still be lower."]}, "run_times": {"this_property": ["r²SCAN+U finite-difference Γ-point phonons with their ground state (28 atoms, 40 k-points, spin-polarised): 22 min on 16 vCPUs (Intel Xeon).", "r²SCAN+U single point with Berry-phase polarisation, 43 runs (28 atoms, 75 k-points, spin-polarised): 14 s to 2.4 min each on 16 vCPUs, summing to 41 min.", "HSE06 single point (28 atoms, 12 k-points, spin-polarised): 5.3 min on 16 vCPUs (Intel Xeon).", "HSE06 DFPT permittivity and Born charges with their ground state (28 atoms, 12 k-points, further k-points of its own for the field's response, spin-polarised): 12 min on 32 vCPUs (Intel Xeon).", "PBEsol+U single point, 3 runs (28 atoms, spin-polarised): from 9 s (24 k-points) to 23 s (108 k-points) on 16 vCPUs (AMD EPYC), summing to 42 s.", "PBEsol+U search for the lowest filling of the orbitals (28 atoms, 8 k-points, spin-polarised, light settings): 19 s on 4 vCPUs (AMD EPYC).", "PBEsol+U relaxation (28 atoms, 24 k-points, spin-polarised, 5 steps): 19 s on 16 vCPUs (AMD EPYC).", "PBEsol+U single point with band energies, 2 runs (28 atoms, 108 k-points, spin-polarised): 28 s (bands at 52 k-points) and 60 s (bands at 126 k-points) on 16 vCPUs (AMD EPYC).", "PBEsol+U DFPT Γ-point phonons, permittivity and Born charges with their ground state (28 atoms, 40 k-points, further k-points of its own for the field's response, spin-polarised): 9.8 min on 16 vCPUs (Intel Xeon).", "Together these used 28 vCPU-hours."]}}